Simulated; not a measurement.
{"formula": "Sc8Te4Se3S", "space_group": "R-3m", "property": "Bader charges", "method": {"name": "r²SCAN, with Bader's analysis of the density", "program": "our DFT code", "known_error": "In our tests on over 100 crystals, our DFT code's and VASP's mean charges of an element differed by 0.01 e in the median, and by about 0.3 e at most, in perchlorates, where our DFT code's match a calculation with all the electrons."}, "notes": ["Sites are numbered by element in the order of the structure's list, and are given only where an element's atoms differ by 0.05 e or more.", "A Bader charge is not an oxidation state: in a salt it's usually smaller, and in an alloy it also counts how the atoms share the space.", "Our own script averages the atoms' charges, and gives any maximum of the density on a bond between two like atoms of a non-metal or metalloid to those atoms.", "Electrons between the atoms, as in an electride, count as an atom's unless the density has a maximum there.", "The values leave out spin–orbit coupling."], "structure": {"cell": {"a": 7.935, "c": 19.791}, "sites": [["Sc", "6c", 0, 0, 0.2378], ["Sc", "18h", 0.1556, 0.8444, 0.5684], ["Te", "3a", 0, 0, 0], ["Te", "9e", 0.5, 0, 0], ["Se", "9d", 0.5, 0, 0.5], ["S", "3b", 0, 0, 0.5]], "relaxed_in": "r²SCAN", "starting_structure": "a calculated one from the Alexandria database"}, "values": {"mean_charges_e": {"Sc": 1.54, "Te": -1.35, "Se": -1.62, "S": -2.03}, "charges_of_unlike_sites_e": {"Te1": -1.3, "Te2": -1.37}, "mean_basin_volumes_Å3": {"Sc": 12.0, "Te": 37.0, "Se": 29.7, "S": 26.4}}, "ground_state": {"method": "r²SCAN", "program": "our DFT code", "energy_above_hull_meV_per_atom": 54, "magnetic_order": "none"}, "run_times": {"this_property": ["Our DFT code, r²SCAN single point with Bader charges (16 atoms, 700 k-points): 25 s on 16 vCPUs (AMD EPYC)."]}}